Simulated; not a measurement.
{"formula": "Sb2Te3", "space_group": "R-3m", "property": "the elastic constants, and the bulk, shear and Young's moduli", "method": {"name": "small strains, starting from the crystal as relaxed in LDA", "program": "our DFT code", "run_in": "LDA", "as_run": ["Our DFT code strained the relaxed crystal, in LDA."], "in_general": "The cell is strained slightly along each independent direction, its atoms are relaxed, and the elastic constants are read from the stresses, in the ground state's own method and magnetic order. The moduli are Hill's means for a dense polycrystal at 0 K. They say how a perfect crystal gives at first, and nothing of when it yields or breaks. Our DFT code, VASP or ABINIT gives the forces and stresses, and our own scripts fit the constants to them. Outside our DFT code they also relax the atoms, and they correct VASP's stress for its cutoff."}, "notes": ["Our DFT code strained the relaxed crystal, in LDA."], "caution": "Some of these results are doubtful; see the notes after them.", "structure": {"cell": {"a": 4.245, "c": 29.534}, "sites": [["Sb", "6c", 0, 0, 0.3991], ["Te", "3a", 0, 0, 0], ["Te", "6c", 0, 0, 0.2101]], "relaxed_in": "LDA", "starting_structure": "a measured one from the Crystallography Open Database"}, "values": {"bulk_modulus_in_GPa": 44, "shear_modulus_in_GPa": 28, "Young's_modulus_in_GPa": 69}, "notes_on_the_results": {"notes": ["Elastic constants in GPa (atoms relaxed under strains of about 1%, x along a and y in the plane of a and b): C₁₁ = 87.2, C₁₂ = 21.5, C₁₃ = 30.8, C₃₃ = 57.9, C₄₄ = 39.8, C₁₄ = −19.7.", "A polycrystal, by Hill's mean: bulk modulus 43.9 GPa, shear modulus 27.7 GPa, Young's modulus 68.6 GPa, Poisson's ratio 0.24. The crystal is so anisotropic that the mean is only a rough guide, since Reuss's and Voigt's bounds put the shear modulus between 22.9 and 32.5 GPa."]}, "run_times": {"this_calculation": ["Our DFT code, LDA relaxation in a fixed cell for the elastic constants, 5 runs (5 atoms, 16×16×16 k-mesh): from 62 s (3 steps) to 3.0 min (4 steps) on 16 vCPUs (Intel Xeon), summing to 11 min.", "Our DFT code, LDA single point for the elastic constants (5 atoms, 16×16×16 k-mesh): 11 s on 16 vCPUs (Intel Xeon).", "Together these used 3.1 vCPU-hours."]}}